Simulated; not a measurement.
{"material": "amorphous SiO₂/largely crystalline HfO₂ with an oxide layer of 50% La and 50% W, at 10.9×10¹⁴ cations/cm²", "family": "thinner and thicker dipole layers between amorphous silica and largely crystalline hafnia", "design": {"dopant": "W", "codopant": "La", "share": 50, "cations": 12}, "added_cations_1e14_per_cm2": {"La": 5.44, "W": 5.44}, "method": "Learned potentials made this structure. NEP89 quenched the two films, and PET-MAD relaxed them, and then, with every mass set to 25 u, melted the middle of the stack at 5000 K, held it at 3200 K for 4.5 ps, cooled it to 1400 K in 9 ps and then to 100 K, and relaxed it. r²SCAN at 500 eV (PAW, Γ point, dipole correction) then relaxed it for up to 12 steps, towards 0.12 eV/Å. Atoms tagged 0 stayed where the potentials put them, and those tagged 2 moved as one body. The undoped stacks' and crystalline oxides' values were calculated beforehand in the DFT code, with the same PAW files. A threshold shift is the vacuum step of a blank, which is the same stack with a layer of HfO₂, less this stack's. The blank's layer has as many cations as this one. What HSE06 adds to the blank is taken from a blank with eight. No cell was tested for whether bonds still join the silica to the hafnia.", "check_against_measurements": "At this dose the method failed its check. With La, Al and Y, mean shifts from the blank were 0.37 V off, where predicting no shift gives 0.29, though the three came out in the measured order. From the stack with no layer, which wasn't the check's zero, they were 0.20 V off. The measured values were interpolated or scaled from other doses, and the other elements and quantities are unchecked at this one. Measured with La alone, in other stacks: −55 mV for each 10¹⁴/cm² (Suarez-Segovia et al., IEEE Electron Device Letters), and −0.35 V from a cap of unknown dose (Sato et al., VLSI Symposium 2008). No measured shift was compared for W.", "limits": "There is no silicon channel, gate metal or fixed charge, and the layer was put at the interface by hand. The potentials have no explicit long-range electrostatics. PET-MAD's energies favour large dipoles more than r²SCAN's do, so it probably exaggerates differences between layers. The slab's free faces can set its gap. The melt's height is fixed by an assumed volume for each oxide, which the added thickness mostly repeats.", "note": "This is one small glass. Its step scatters from glass to glass by 0.6 to 1.2 V, depending on the layer, so only the mean of many is a prediction. A state's shares are as the DFT code divides it among the atoms, and another division would give other shares.", "zero_of_the_shifts": "The blank only adds HfO₂ to HfO₂, which should shift nothing, yet its vacuum step lies 0.41 ± 0.05 V from that of the stack with no layer, for an unknown cause. So the zero of these shifts is unsure by about that much, and those from the blank were mostly more negative than the measured ones.", "threshold_shift_of_all_cells_V": {"mean": -0.725, "standard_error": 0.071, "cells": 125, "mean_from_the_stack_with_no_layer": -0.318}, "r2SCAN": {"vacuum_step_hafnia_less_silica_eV": 0.855, "slab_gap_eV": 2.539, "highest_filled_state_shares": {"Si": 0.0, "O": 0.94, "Hf": 0.03, "W": 0.0, "La": 0.02}, "lowest_empty_state_shares": {"Si": 0.01, "O": 0.4, "Hf": 0.0, "W": 0.56, "La": 0.04}, "threshold_shift_V": -2.513, "largest_force_left_eV_per_angstrom": 0.33, "dopants": {"La": {"effective_coordination_number": 6.03, "oxygen_bond_angstrom": 2.458, "share_of_its_oxygens_on_Si": 0.21, "share_of_its_oxygens_on_Hf": 0.45}, "W": {"effective_coordination_number": 4.47, "oxygen_bond_angstrom": 1.838, "share_of_its_oxygens_on_Si": 0.21, "share_of_its_oxygens_on_Hf": 0.29}}, "Si_O_Si_bridges": 43, "oxygens_on_one_Si": 9, "O_O_bonds": 0}, "structure_from_the_learned_potentials": {"cell_angstrom": [10.5, 10.5, 32.0], "elements": "Si O Si Si Si O O O O Si O O Si O O O O O Si O O Si O O Si Si O Si O Si O O O O Si O O Si O Si O O O Si Si O Si Si Si O Si O O O Si O O O O O O O O Si O O O O O Si O O Hf O Hf O O O O O O Hf O O O Hf Hf O Hf O O Hf Hf Hf O O Hf O Hf O O Hf Hf Hf O Hf O O O Hf O O Hf Hf Hf O O O O O O Hf O O Hf O O O O O O O O O O Hf O O Hf Hf O O O O O O O O W O O O O O O La La O O La O O W W O W O O O O O O La O O O W La O La O W O", "tags": "000010011100010000011100110110011101101110000110110000111001101111001000221212122212212122222111211121122122221122122121122111222221111112111111111111111111111111111111111111111111111", "positions_angstrom": [[8.664, 9.329, 6.31], [10.185, 8.838, 6.249], [7.684, 6.596, 6.163], [7.259, 2.282, 8.589], [3.931, 9.997, 11.236], [2.057, 10.131, 6.231], [5.978, 1.662, 7.796], [2.879, 5.625, 11.579], [1.585, 8.871, 13.271], [2.794, 2.413, 9.15], [9.453, 3.037, 5.316], [3.985, 9.291, 7.706], [4.941, 5.082, 6.336], [7.612, 8.777, 10.145], [10.035, 4.465, 7.566], [1.264, 8.725, 8.295], [8.048, 9.364, 7.83], [1.68, 3.224, 8.363], [7.469, 8.053, 8.63], [3.638, 9.84, 14.858], [2.765, 9.562, 10.18], [9.031, 0.296, 14.729], [6.226, 5.941, 5.82], [8.746, 0.332, 5.7], [5.31, 4.299, 9.203], [4.306, 6.283, 11.15], [8.416, 2.32, 7.474], [6.918, 10.235, 10.444], [4.231, 3.12, 9.307], [5.539, 1.998, 6.25], [4.389, 0.881, 5.979], [4.01, 8.994, 12.44], [1.205, 7.306, 10.58], [7.461, 1.062, 9.7], [3.386, 0.126, 7.021], [2.163, 2.382, 10.648], [0.62, 4.915, 10.032], [2.026, 5.938, 6.184], [7.322, 2.973, 12.557], [3.125, 8.715, 13.813], [6.838, 3.713, 9.163], [6.88, 1.986, 5.327], [7.811, 8.13, 5.562], [4.512, 8.522, 9.008], [0.859, 4.606, 8.48], [2.87, 2.751, 13.389], [2.553, 1.841, 12.116], [1.22, 8.806, 6.674], [1.245, 5.814, 11.236], [5.278, 5.178, 10.527], [9.922, 4.499, 5.937], [8.8, 5.603, 5.541], [1.813, 5.718, 7.785], [5.887, 7.891, 8.489], [0.594, 9.947, 12.562], [0.539, 5.378, 12.598], [5.236, 6.836, 12.356], [4.932, 5.23, 7.94], [3.539, 5.602, 5.718], [0.316, 9.607, 10.954], [3.928, 1.0, 11.738], [0.9, 5.006, 5.42], [3.935, 7.372, 9.969], [1.31, 8.773, 9.945], [5.211, 9.777, 10.126], [9.653, 0.078, 16.152], [4.967, 3.49, 6.026], [1.839, 7.519, 5.931], [9.76, 10.087, 13.43], [8.409, 1.913, 5.903], [7.998, 6.759, 7.778], [3.024, 1.074, 8.264], [6.193, 5.141, 25.158], [7.304, 3.391, 24.867], [4.654, 0.013, 22.306], [10.026, 10.388, 24.67], [0.638, 3.643, 20.871], [7.635, 1.642, 26.681], [2.891, 6.798, 19.675], [4.826, 1.638, 26.633], [10.025, 3.384, 24.666], [3.528, 10.388, 26.256], [0.375, 5.155, 23.028], [2.056, 10.387, 24.864], [7.306, 10.393, 24.868], [9.447, 6.656, 19.403], [0.941, 1.638, 25.147], [8.388, 6.454, 21.473], [0.943, 8.638, 25.149], [2.384, 8.639, 26.679], [2.384, 1.641, 26.672], [8.78, 3.388, 26.254], [0.943, 5.137, 25.148], [10.083, 3.228, 22.407], [3.51, 1.699, 22.506], [8.337, 8.436, 19.675], [6.194, 8.642, 25.156], [0.363, 4.303, 15.628], [10.1, 7.028, 22.584], [4.088, 8.529, 17.492], [4.777, 10.391, 24.673], [4.54, 6.971, 22.532], [1.919, 5.124, 20.526], [8.78, 10.39, 26.256], [7.637, 5.139, 26.684], [3.534, 1.834, 15.261], [10.078, 1.639, 26.626], [4.827, 5.14, 26.632], [2.055, 6.888, 24.866], [6.19, 1.641, 25.157], [4.665, 0.746, 16.65], [6.628, 9.53, 17.205], [3.529, 6.887, 26.258], [3.526, 3.388, 26.256], [10.393, 10.358, 22.438], [10.023, 6.887, 24.666], [4.827, 8.638, 26.629], [2.484, 1.116, 18.344], [2.384, 5.138, 26.678], [5.664, 8.166, 15.077], [7.069, 1.506, 19.369], [8.783, 6.888, 26.257], [7.637, 8.644, 26.683], [0.618, 10.074, 20.688], [4.433, 3.388, 22.633], [3.328, 5.149, 22.101], [4.776, 6.889, 24.673], [10.078, 5.136, 26.622], [4.776, 3.388, 24.674], [2.056, 3.39, 24.861], [10.079, 8.634, 26.625], [9.046, 1.307, 21.86], [0.854, 8.562, 23.07], [5.972, 8.444, 23.081], [6.002, 1.735, 23.02], [7.298, 8.42, 21.453], [0.468, 6.784, 20.769], [7.305, 6.892, 24.873], [7.217, 1.812, 21.322], [6.802, 5.084, 20.916], [0.898, 9.54, 17.868], [8.907, 8.815, 22.522], [5.879, 5.16, 22.931], [5.82, 6.942, 20.962], [9.903, 6.568, 15.02], [1.805, 6.404, 16.38], [4.76, 4.938, 14.258], [5.722, 4.981, 18.959], [6.967, 1.459, 13.377], [0.727, 1.646, 23.075], [3.608, 8.708, 22.084], [9.56, 7.32, 17.503], [4.206, 0.303, 20.358], [5.437, 1.796, 14.168], [1.365, 0.86, 12.559], [8.524, 10.409, 18.426], [3.697, 5.816, 17.872], [6.582, 10.293, 21.398], [1.686, 1.189, 15.689], [9.128, 4.565, 14.09], [8.155, 3.696, 21.682], [3.428, 7.198, 14.245], [1.041, 0.734, 17.379], [5.575, 6.487, 14.188], [6.475, 3.159, 17.123], [5.083, 9.44, 16.387], [6.756, 0.169, 11.982], [7.254, 6.066, 13.939], [3.422, 3.499, 16.143], [5.909, 5.876, 16.43], [8.059, 5.214, 19.138], [10.231, 1.6, 18.19], [4.607, 2.178, 18.925], [5.606, 3.304, 20.965], [8.544, 4.924, 16.588], [0.378, 5.419, 18.471], [6.947, 4.792, 17.485], [2.323, 5.01, 14.412], [7.439, 10.436, 14.538], [2.493, 9.19, 19.867], [3.079, 4.077, 19.3], [0.054, 5.967, 16.614], [8.723, 1.895, 14.254]]}, "structure_after_r2SCAN": {"cell_angstrom": [10.5, 10.5, 32.0], "elements": "Si O Si Si Si O O O O Si O O Si O O O O O Si O O Si O O Si Si O Si O Si O O O O Si O O Si O Si O O O Si Si O Si Si Si O Si O O O Si O O O O O O O O Si O O O O O Si O O Hf O Hf O O O O O O Hf O O O Hf Hf O Hf O O Hf Hf Hf O O Hf O Hf O O Hf Hf Hf O Hf O O O Hf O O Hf Hf Hf O O O O O O Hf O O Hf O O O O O O O O O O Hf O O Hf Hf O O O O O O O O W O O O O O O La La O O La O O W W O W O O O O O O La O O O W La O La O W O", "tags": "000010011100010000011100110110011101101110000110110000111001101111001000221212122212212122222111211121122122221122122121122111222221111112111111111111111111111111111111111111111111111", "positions_angstrom": [[8.664, 9.329, 6.31], [10.185, 8.838, 6.249], [7.684, 6.596, 6.163], [7.259, 2.282, 8.589], [3.911, 10.054, 11.226], [2.057, 10.131, 6.231], [5.978, 1.662, 7.796], [2.864, 5.604, 11.499], [1.449, 8.804, 13.286], [2.798, 2.42, 9.151], [9.453, 3.037, 5.316], [3.985, 9.291, 7.706], [4.941, 5.082, 6.336], [7.623, 8.762, 10.133], [10.035, 4.465, 7.566], [1.264, 8.725, 8.295], [8.048, 9.364, 7.83], [1.68, 3.224, 8.363], [7.469, 8.053, 8.63], [3.38, 9.845, 14.975], [2.779, 9.54, 10.159], [8.931, 0.455, 14.551], [6.226, 5.941, 5.82], [8.746, 0.332, 5.7], [5.313, 4.307, 9.215], [4.281, 6.31, 11.097], [8.416, 2.32, 7.474], [6.905, 10.215, 10.433], [4.235, 3.126, 9.274], [5.539, 1.998, 6.25], [4.389, 0.881, 5.979], [3.896, 9.194, 12.525], [1.188, 7.301, 10.55], [7.46, 1.034, 9.661], [3.386, 0.126, 7.021], [2.121, 2.442, 10.619], [0.578, 4.927, 10.008], [2.026, 5.938, 6.184], [7.075, 2.976, 12.414], [2.997, 8.751, 13.856], [6.842, 3.72, 9.139], [6.88, 1.986, 5.327], [7.811, 8.13, 5.562], [4.512, 8.522, 9.008], [0.859, 4.606, 8.48], [2.821, 2.746, 13.318], [2.617, 1.855, 12.038], [1.22, 8.806, 6.674], [1.24, 5.818, 11.208], [5.281, 5.192, 10.526], [9.922, 4.499, 5.937], [8.8, 5.603, 5.541], [1.813, 5.718, 7.785], [5.887, 7.891, 8.489], [0.594, 9.94, 12.508], [0.514, 5.392, 12.548], [5.159, 7.046, 12.214], [4.932, 5.23, 7.94], [3.539, 5.602, 5.718], [0.281, 9.592, 10.9], [4.004, 1.112, 11.508], [0.9, 5.006, 5.42], [3.88, 7.328, 9.861], [1.316, 8.772, 9.943], [5.201, 9.73, 10.121], [9.528, 0.18, 15.986], [4.967, 3.49, 6.026], [1.839, 7.519, 5.931], [9.75, 10.32, 13.274], [8.409, 1.913, 5.903], [7.998, 6.759, 7.778], [3.024, 1.074, 8.264], [5.727, 4.992, 24.764], [6.839, 3.242, 24.473], [4.193, -0.059, 21.923], [9.56, 10.24, 24.276], [0.265, 3.473, 20.489], [7.169, 1.493, 26.287], [2.556, 6.766, 19.619], [4.36, 1.49, 26.239], [9.559, 3.235, 24.272], [3.063, 10.24, 25.862], [-0.05, 5.012, 22.612], [1.591, 10.239, 24.47], [6.84, 10.245, 24.474], [9.089, 6.633, 19.057], [0.475, 1.49, 24.753], [7.947, 6.34, 21.131], [0.477, 8.49, 24.755], [1.918, 8.491, 26.285], [1.918, 1.492, 26.279], [8.315, 3.24, 25.86], [0.477, 4.988, 24.754], [9.688, 3.092, 22.016], [3.042, 1.597, 22.169], [7.957, 8.35, 19.354], [5.728, 8.494, 24.762], [0.249, 4.441, 15.41], [9.622, 6.894, 22.232], [4.114, 8.534, 17.489], [4.311, 10.243, 24.28], [4.079, 6.839, 22.101], [1.487, 5.013, 20.244], [8.314, 10.242, 25.862], [7.171, 4.991, 26.29], [3.313, 1.729, 15.289], [9.612, 1.491, 26.232], [4.361, 4.991, 26.238], [1.589, 6.74, 24.472], [5.724, 1.493, 24.763], [4.811, 0.756, 16.48], [6.68, 9.481, 17.129], [3.063, 6.739, 25.864], [3.061, 3.24, 25.863], [9.9, 10.19, 22.053], [9.558, 6.739, 24.272], [4.361, 8.49, 26.235], [2.512, 1.356, 17.26], [1.918, 4.99, 26.284], [5.578, 8.311, 14.916], [6.756, 1.486, 19.034], [8.317, 6.74, 25.863], [7.171, 8.496, 26.289], [-0.088, 9.867, 20.174], [3.981, 3.266, 22.273], [2.869, 5.005, 21.827], [4.31, 6.74, 24.279], [9.613, 4.988, 26.229], [4.31, 3.24, 24.28], [1.59, 3.242, 24.467], [9.613, 8.485, 26.231], [8.631, 1.135, 21.329], [0.397, 8.437, 22.647], [5.538, 8.242, 22.674], [5.544, 1.587, 22.646], [6.825, 8.291, 21.061], [0.05, 6.679, 20.439], [6.839, 6.744, 24.479], [6.784, 1.693, 20.985], [6.432, 4.939, 20.579], [0.951, 9.66, 17.433], [8.42, 8.69, 22.169], [5.46, 5.048, 22.523], [5.376, 6.77, 20.502], [9.795, 6.73, 14.814], [1.72, 6.505, 16.271], [4.747, 4.983, 13.89], [5.455, 4.601, 18.494], [6.772, 1.501, 13.309], [0.251, 1.466, 22.666], [3.179, 8.635, 21.754], [9.59, 7.53, 17.328], [3.661, 0.251, 19.992], [5.203, 1.715, 14.047], [1.603, 0.673, 12.375], [8.55, 10.46, 18.496], [3.58, 5.941, 17.823], [6.11, 10.172, 20.986], [1.28, 1.341, 15.073], [9.046, 4.684, 13.899], [7.768, 3.562, 21.341], [3.384, 7.213, 14.17], [0.811, 0.814, 16.817], [5.487, 6.566, 14.068], [6.534, 3.18, 16.461], [5.122, 9.442, 16.359], [6.694, 0.166, 11.936], [7.174, 6.229, 13.745], [3.402, 3.54, 15.939], [5.69, 5.959, 16.121], [7.701, 5.206, 18.787], [10.273, 1.701, 17.93], [4.367, 2.227, 18.55], [5.21, 3.183, 20.638], [8.382, 5.156, 16.312], [-0.002, 5.347, 18.153], [6.771, 4.775, 17.066], [2.334, 4.938, 14.336], [7.378, 10.494, 14.408], [2.043, 9.069, 19.611], [2.753, 4.113, 19.03], [-0.043, 6.131, 16.392], [8.565, 2.032, 14.141]]}, "run_times": ["melt and quench of 2 cells with the learned potential PET-MAD, 64 runs (183 atoms): 2,870 to 6,989 s each on 4 vCPUs (AMD EPYC, Intel Xeon).", "r²SCAN relaxation, 127 runs (183 atoms): 169 to 1,057 s each on 16 vCPUs (AMD EPYC, Intel Xeon).", "HSE06 single point, 3 runs (183 atoms): 567 to 1,254 s each on 16 vCPUs (AMD EPYC, Intel Xeon)."]}